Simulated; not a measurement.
{"formula": "TaV(PO4)3", "space_group": "R3c", "property": "magnetic ground state among collinear orders", "method": {"name": "r²SCAN+U (U = 1 eV on V)", "program": "dft", "known_error": "On oxides and halides with a U in our tests, it told rightly whether a magnet has a net moment or is an antiferromagnet in 158 of 184, missed measured ordered moments by 0.3 μB on average, and gave an order to 10 of 11 that really have none. Its competing phases and elements may have used one too. Put on one zero, their energies agreed within 0.13 meV per atom in nine of ten, but about one magnetic run in fifty ended in another state."}, "notes": ["The moments are spins alone, and a site's is that within a sphere whose radius is about 0.4 of its atom's shortest bond.", "The values with spin–orbit coupling rest on a further run, with no atom moved and the spins started along c. All the others leave it out.", "A U can give moments to a compound with one d electron that really has none, as it does the metal SrVO₃, and VO₂, whose ions really pair."], "caution": "Some of these results are doubtful; see the notes after them.", "structure": {"cell": {"a": 8.6, "c": 21.62}, "sites": [["Ta", "6a", 0, 0, -0.0014], ["V", "6a", 0, 0, 0.2181], ["P", "18b", 0.0561, 0.3777, 0.2775], ["O", "18b", 0.0201, 0.1931, 0.5531], ["O", "18b", 0.0357, 0.1933, 0.27], ["O", "18b", 0.1565, 0.4661, 0.6166], ["O", "18b", 0.1657, 0.467, 0.335]], "relaxed_in": "r²SCAN+U (U = 1 eV on V)", "starting_structure": "a guess, made by putting other elements into another crystal's structure, and relaxing or resizing it with learned potentials"}, "values": {"magnetic_order": "ferromagnetic", "kind_of_order_is_decided_in_this_method": false, "net_moment_μB_per_formula_unit": 1.0, "magnetisation_T": 0.051, "site_moments_μB": {"V": 0.82}, "with_spin_orbit": {"sizes_of_spin_moments_μB": {"V": 0.82}, "net_spin_moment_μB_per_formula_unit": 1.0}, "without_it_on_the_same_k_points": {"sizes_of_spin_moments_μB": {"V": 0.82}, "net_spin_moment_μB_per_formula_unit": 1.0}, "list_of_orders": [{"order": "parallel spins", "energy_meV_per_magnetic_atom": 0}, {"order": "spins opposed in 1/3 of the V–V pairs at 6.13 Å", "energy_meV_per_magnetic_atom": 0.1}, {"order": "spins opposed in 2/3 of the V–V pairs at 6.13 Å", "energy_meV_per_magnetic_atom": 0.1}, {"order": "spins opposed in half of the V–V pairs at 6.13 Å", "energy_meV_per_magnetic_atom": 0.1}, {"order": "spins opposed in all of the V–V pairs at 6.13 Å", "energy_meV_per_magnetic_atom": 0.1}]}, "ground_state": {"method": "r²SCAN+U", "program": "dft", "energy_above_hull_meV_per_atom": 0}, "notes_on_the_results": {"notes": ["By their coarse meshes of k-points, the list's energies can be several meV off.", "The lowest orders that were compared lie within 1 meV per magnetic atom of each other, so in this method the crystal would order only below about 10 K, if at all, unless other pairs of spins couple more strongly.", "The magnetic order is undecided, since the lowest states are too close to rank with confidence. One of them has opposed spins and no net moment, and the values are for another.", "This is the lowest state found from six collinear starts. The list's distances and energies, per V, are from rougher runs with fewer k-points, on the structure relaxed from parallel spins. The gap depends on the order: in r²SCAN+U and on the same k-points, another state, with opposed spins and no net moment, has a gap that is 0.15 eV wider. In the rougher runs, an opposed order at +0.1 meV per V has a gap in r²SCAN+U that is 0.27 eV wider than parallel spins'. The list leaves out the state without moments, which lies at +836.", "The electrons with a U may settle in several states, and this is the lowest that a search found in this cell."]}}